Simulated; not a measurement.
{"formula": "C4H14F5InN2", "space_group": "Ibam", "property": "Seebeck coefficient against doping and temperature", "of": {"carriers": "holes"}, "method": {"name": "Boltzmann equation at a constant relaxation time, on r²SCAN's bands with spin–orbit coupling and without rVV10", "program": "The DFT code and BoltzTraP2 26.3.1", "known_error": "In our only tests with gaps over 1 eV in r²SCAN, on three oxides and TiCoSb, whose gaps reach 2.2 eV, it fell short of all 14 measured coefficients, typically by a third."}, "notes": ["BoltzTraP2 interpolated the bands from 93 k-points that symmetry leaves distinct, and misses further points near the edges by about 2 meV.", "Each mass is that of one parabolic band with as many holes and the same conductivity or Seebeck coefficient.", "The values without an axis are for grains of all orientations side by side.", "While one sign of carrier conducts, the coefficient depends on how the relaxation time changes with energy, and not on its length. The second set of values has scattering in proportion to the density of states, which in doped crystals missed measurements by more, nearly always falling short, and sometimes had the wrong sign.", "Doping only moves the Fermi level in the static crystal's bands, which is crude at 10²¹ per cm³. Phonon drag and polarons are left out, and whether the crystal can be so doped or so heated isn't calculated.", "The remaining notes are on the crystal's structure and ground state.", "The gap in r²SCAN+rVV10 is typically 20 to 30% too narrow, by our tests."], "caution": "Some of these results are doubtful; see the notes after them.", "structure": {"cell": {"a": 9.047, "b": 11.258, "c": 8.484}, "sites": [["N", "8j", 0.2136, 0.2832, 0], ["H", "8j", 0.205, 0.1929, 0], ["H", "16k", 0.0065, 0.3044, 0.1047], ["H", "16k", 0.1392, 0.4999, 0.1037], ["H", "16k", 0.2302, 0.1896, 0.3991], ["In", "4a", 0, 0, 0.25], ["C", "8j", 0.0641, 0.337, 0], ["C", "8j", 0.0761, 0.4713, 0], ["F", "4c", 0, 0, 0], ["F", "16k", 0.1604, 0.1296, 0.2414]], "relaxed_in": "r²SCAN+rVV10", "starting_structure": "a measured one from the Crystallography Open Database"}, "values": {"net_doping_per_cm3": [1e+18, 1e+19, 1e+20, 1e+21], "seebeck_coefficient_microvolt_per_K": {"300 K": [791, 592, 394, 198], "600 K": [837, 639, 440, 241], "900 K": [862, 664, 465, 266]}, "seebeck_coefficient_with_scattering_by_density_of_states_microvolt_per_K": {"300 K": [763, 565, 368, 182], "600 K": [826, 628, 430, 231], "900 K": [853, 654, 456, 257]}, "seebeck_coefficient_by_axis_microvolt_per_K": {"a": {"300 K": [796, 598, 400, 203], "600 K": [834, 636, 437, 236], "900 K": [854, 655, 457, 256]}, "b": {"300 K": [774, 576, 378, 186], "600 K": [852, 653, 455, 259], "900 K": [879, 681, 482, 284]}, "c": {"300 K": [790, 591, 392, 190], "600 K": [831, 633, 434, 235], "900 K": [869, 671, 473, 275]}}, "conductivity_over_relaxation_time_1e18_per_ohm_m_s": {"300 K": [0.0028, 0.028, 0.28, 2.7], "600 K": [0.0021, 0.021, 0.21, 2.0], "900 K": [0.0016, 0.016, 0.16, 1.5]}, "conductivity_over_relaxation_time_by_axis_1e18_per_ohm_m_s": {"a": {"300 K": [0.0052, 0.052, 0.52, 5.0], "600 K": [0.004, 0.04, 0.39, 3.8], "900 K": [0.0029, 0.029, 0.29, 2.8]}, "b": {"300 K": [0.0017, 0.017, 0.17, 1.5], "600 K": [0.0013, 0.013, 0.13, 1.2], "900 K": [0.001, 0.01, 0.1, 1.0]}, "c": {"300 K": [0.0016, 0.016, 0.16, 1.5], "600 K": [0.0011, 0.011, 0.11, 1.0], "900 K": [0.00085, 0.0085, 0.084, 0.81]}}, "fermi_level_below_the_valence_band_top_eV": {"300 K": [-0.18, -0.12, -0.06, 0.0], "600 K": [-0.41, -0.29, -0.17, -0.05], "900 K": [-0.66, -0.48, -0.3, -0.12]}, "conductivity_mass_in_electron_masses": {"300 K": [10, 10, 10, 11], "600 K": [13, 13, 13, 14], "900 K": [18, 18, 18, 18]}, "seebeck_mass_in_electron_masses": {"300 K": [10, 10, 9.9, 9.4], "600 K": [7.2, 7.2, 7.1, 6.8], "900 K": [5.8, 5.8, 5.8, 5.5]}, "highest_power_factor_over_relaxation_time_1e10_W_per_m_K2_s": {"300 K": 10, "600 K": 12, "900 K": 11}, "doping_at_that_power_factor_per_cm3": {"300 K": 1e+21, "600 K": 1e+21, "900 K": 1e+21}, "seebeck_coefficient_at_that_power_factor_microvolt_per_K": {"300 K": 198, "600 K": 241, "900 K": 266}, "gap_of_these_bands_eV": 6.31}, "ground_state": {"method": "r²SCAN+rVV10", "program": "dft", "energy_above_hull_meV_per_atom": 51, "magnetic_order": "none"}, "notes_on_the_results": {"notes": ["The holes are so heavy that they may hop rather than move in bands, which the calculation assumes.", "The bands have a gap of 6.31 eV, against a gap of 6.31 eV without spin–orbit coupling.", "Within 0.3 eV of their top, the valence bands have maxima at the zone-boundary point k = (0, 1, 0) (one valley), at the zone-boundary point k = (0, 0.5, 0.5) (2 valleys, 0.03 eV lower), at the zone-boundary point k = (0, 1, 0) (one valley, 0.09 eV lower), at a point near k = (0, 0.98, 0.22) (2 valleys, 0.10 eV lower) and further off at other points. Here k is in the reciprocal axes of the conventional cell. Valleys with a barrier of under 15 meV between them count as one.", "The highest power factor is sought among the dopings of 10¹⁷ to 10²¹ per cm³ that give the coefficient the carriers' own sign, and leave the Fermi level within 0.5 eV of the gap. At 300, 600 and 900 K it is still rising at one of those limits."]}, "run_times": {"this_property": ["r²SCAN single point (52 atoms, 3×3×3 k-mesh): 11 s on 4 vCPUs (AMD EPYC).", "r²SCAN single point (52 atoms, 96 k-points): 11 s on 16 vCPUs (AMD EPYC).", "r²SCAN single point with band energies, 2 runs (52 atoms, 3×3×3 k-mesh): 16 s (bands at 15 k-points) and 18 s (bands at 56 k-points) on 16 vCPUs.", "r²SCAN+SOC single point with band energies, 2 runs (52 atoms, 3×3×3 k-mesh): 25 s (bands at 22 k-points) and 74 s (bands at 111 k-points) on 16 vCPUs (Intel Xeon).", "BoltzTraP2, band interpolation and Boltzmann transport (52 atoms, 26 bands, 93 irreducible k-points): 7 s on 4 vCPUs (AMD EPYC).", "BoltzTraP2, band interpolation and search for valleys (52 atoms, 26 bands, 93 irreducible k-points): 3 s on 4 vCPUs (AMD EPYC).", "Together these used 40 vCPU-minutes."]}}